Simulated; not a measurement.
{"material": "amorphous W₆₃Ir₃₇", "nominal_atomic_percent": {"Ir": 37.0, "W": 63.0}, "how_its_cells_were_made": "The learned potential PET-MAD-S 1.6 cooled 6 melts of about 100 atoms (starting temperature 2900 to 3000 K) at 24 to 210 K/ps, with its pressure corrected to DFT's, to 45% of their starting temperature, and then to 300 K in a few ps. VASP, in r²SCAN at one k-point, without spin, then relaxed each glass's atoms and volume at 0 K. So fast a quench leaves more disorder than a real glass has, and the composition may really crystallise or unmix.", "cells": 5, "density": {"method": "The volume that VASP's r²SCAN gave after the learned potential's quench.", "known_error": "Against 31 measured amorphous metals it was 3% high on average, and its root-mean-square error in a change was 9%.", "g_per_cm3": 19.6}, "resistivity": {"method": "Calculated by the Kubo–Greenwood formula, in r²SCAN without spin, by our plane-wave PAW DFT code, at 500 eV on a shifted 3×3×3 mesh. The formula's delta function is broadened to a half-width of 0.1 eV at 1/e of its height. The cells' conductivities are averaged over the axes and then over the cells. The structure is VASP's relaxed one, with no thermal motion, so the temperature enters only by the Fermi function. Spin–orbit coupling, localisation beyond the cell, and a real sample's impurities, voids and surfaces are left out.", "known_error": "It narrowly missed our bar on 93 measured amorphous metals with under 40% of Mn, Fe and Co. It was about 10% low on average, and the root-mean-square error of the logarithm was 26% (32% among films), against 53% for one constant. By a split made afterwards, the 71 that are based on transition metals give 21% against 28%, with 83% of clearly different pairs in the right order, where our bar is 85%. All ten that measure over 300 µΩ cm came out at 0.4 to 0.7 of that. Only one of the 93 held nitrogen, and none was a boride or phosphide of an early transition metal.", "numerical_tests": "In tests on other cells, a 4×4×4 mesh moved seven resistivities by −2 to +7%. In PBEsol, 200 atoms moved three glasses' by about 1%, and raised a better conductor's by 19%. Our own sum on VASP's matrix elements agreed within 3% in three cells, in r²SCAN and PBEsol.", "cautions": ["Some of these results are doubtful; see the notes after them."], "at_300_k_microohm_cm": 151.0, "its_standard_error_over_the_cells": 6.0, "by_cell_microohm_cm": {"1": 158.0, "2": 158.0, "3": 164.0, "4": 133.0, "5": 144.0}, "at_other_broadenings_microohm_cm": {"0.05 eV": 157.0, "0.2 eV": 147.0, "0.4 eV": 140.0}, "notes_on_the_results": {"cautions": ["In cell 3, Bragg reflections are stronger than in most of our glasses, and such partial order can lower the resistivity.", "In cells 3 and 5, the program found no broadening at which the conductivity is level at 300 K.", "Among the checked alloys that were calculated at 100 to 200 µΩ cm, one constant did as well as this method (22%), so a small difference from another such alloy may not be real."]}}, "thermal_conductivity": {"method": "The electrons' part is from the same Kubo–Greenwood sums, in r²SCAN without spin, by our plane-wave PAW DFT code. The vibrations' part is by the harmonic theory of Allen and Feldman, in r²SCAN without spin, by our plane-wave PAW DFT code. That relaxed the atoms of cells 1 and 2 again, and found the force constants by perturbation theory, at 500 eV and Γ with the levels smeared by 0.2 eV. They were interpolated to 4×4×4 wavevectors, and the theory's delta function was given a standard deviation of 0.44 to 0.45 meV. The structure is frozen at every temperature. Anharmonicity and the long free paths of sound waves are left out.", "known_error": "It failed our check on 17 totals from laboratories, with a root-mean-square error of the logarithm of 44%, against 42% for a guess from one resistivity for all. Without one paper's three Fe–Sn films, whose values are indirect, those are 27 and 39%. By a split made afterwards, the seven non-magnetic ones, all bulk glasses of Zr or Pd, give 9 and 15%, but are too few to judge by. The electrons' part has the resistivity's error. In five non-magnetic glasses the vibrations' part was 0.4 to 0.8 of what the measured total leaves after the Wiedemann–Franz law. Only room temperature was compared.", "cautions": ["Some of these results are doubtful; see the notes after them."], "total_at_300_k_w_per_m_k": 5.48, "electrons_part_at_300_k_w_per_m_k": 4.86, "their_lorenz_number_v2_per_k2": 2.44e-08, "vibrations_part_at_300_k_w_per_m_k": 0.62, "total_by_temperature_w_per_m_k": {"100 K": 2.13, "150 K": 3.01, "200 K": 3.84, "250 K": 4.66, "300 K": 5.48, "400 K": 7.13, "500 K": 8.8, "600 K": 10.5}, "notes_on_the_results": {"cautions": ["In cell 2, some interpolated modes away from Γ are imaginary, and are left out."]}}, "thermopower": {"method": "The same Kubo–Greenwood sums, in r²SCAN without spin, by our plane-wave PAW DFT code.", "known_error": "It isn't converged in the mesh or the broadening, and halving or doubling that flipped its sign in about a third of 270 alloys. In three papers' nine glasses, eight of them based on Ca or Ga, its sign was right, and its root-mean-square error was 4 µV/K, against 6 for guessing zero. It didn't follow their changes with composition.", "at_300_k_microvolt_per_k": -1.7, "its_standard_error_over_the_cells": 2.0, "at_other_broadenings_microvolt_per_k": {"0.05 eV": -1.4, "0.2 eV": 0.3}}, "density_of_states": {"method": "Our sums over the same levels, in r²SCAN without spin, by our plane-wave PAW DFT code, each broadened by exp(−x²/s²) with s = 0.15 eV, and counting both spins.", "known_error": "It wasn't checked against measurements. A measured Sommerfeld coefficient is larger than the bare one, by the electrons' coupling to vibrations and spins.", "at_the_fermi_level_per_ev_and_atom": 0.67, "bare_sommerfeld_coefficient_mj_per_k2_and_mole_of_atoms": 1.6, "by_depth_below_the_fermi_level_per_ev_and_atom": {"0.5 eV": 0.78, "1 eV": 0.9, "1.5 eV": 0.96, "2 eV": 1.01, "2.5 eV": 1.05, "3 eV": 1.1, "3.5 eV": 1.12, "4 eV": 1.14, "4.5 eV": 1.14, "5 eV": 1.05, "5.5 eV": 0.84, "6 eV": 0.9, "6.5 eV": 0.92, "7 eV": 0.39, "7.5 eV": 0.17, "8 eV": 0.16}}, "thermodynamics": {"method": "Our harmonic sums over the modes of cells 1 and 2, in r²SCAN without spin, by our plane-wave PAW DFT code, at constant volume and with no part for electrons or spins.", "known_error": "They weren't checked against measurements. They leave out anharmonicity, expansion, the glass transition and the configurational entropy.", "heat_capacity_j_per_g_k": {"100 K": 0.097, "150 K": 0.115, "200 K": 0.122, "250 K": 0.126, "300 K": 0.128, "400 K": 0.13, "500 K": 0.131, "600 K": 0.132}, "vibrational_entropy_at_300_k_j_per_k_and_mole_of_atoms": 38.5, "zero_point_energy_mev_per_atom": 25.1}, "notes_on_the_results": {"remarks": ["4 of the 6 melts showed Bragg peaks at first, and ended amorphous only when cooled again, faster.", "One melt gave no relaxation. The relaxation stalled."]}, "run_times": ["r²SCAN ground state and Kubo–Greenwood sums in our DFT code, 5 runs (98 to 102 atoms): 314 to 421 s each on 16 vCPUs (AMD EPYC).", "r²SCAN relaxation, perturbation theory and Allen–Feldman sums in our DFT code, 2 runs (98 to 102 atoms): 901 to 1,032 s each on 16 vCPUs (AMD EPYC)."]}